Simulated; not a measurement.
{"formula": "Na4U3NpN8", "space_group": "R-3m", "property": "magnetic ground state among collinear orders", "method": {"name": "r²SCAN", "program": "dft", "known_error": "On compounds of Ce, Yb and the actinides in our tests, it told rightly whether a magnet has a net moment or is an antiferromagnet in 29 of 41, and gave moments to 30 of 43 that have no magnetic order."}, "notes": ["The moments are spins alone, and a site's is that within a sphere whose radius is about 0.4 of its atom's shortest bond.", "A label such as N1 counts that element's sites, in the structure's order.", "The values with spin–orbit coupling rest on a further run, with no atom moved and the spins started along c. All the others leave it out. A small change in an actinide's spin doesn't show that the coupling matters little.", "A partly filled 5f shell has several states in r²SCAN, and a calculation can end in one that is up to 0.1 eV per atom above the lowest, with another gap and another ranking of the magnetic orders. In our tests against measurement, r²SCAN bound U₂N₃ too strongly, by 0.12 to 0.15 eV per atom, though it had UN's formation energy right.", "The moments on uranium and neptunium are the spins alone, without the orbital moment, which opposes the spin and is usually as large or larger. The real moments on uranium and neptunium, and their order, may be quite different, or they may vanish.", "r²SCAN puts the filled 5f levels of uranium and neptunium too high and the empty ones too low, so the real gap may be much wider than r²SCAN's.", "The ground state's two gaps alone don't show whether spin–orbit coupling has inverted the bands.", "With spin–orbit coupling a gap in r²SCAN is usually too narrow, unless the bands are inverted, so it needn't be nearer the real one than the gap without."], "caution": "Some of these results are doubtful; see the notes after them.", "structure": {"cell": {"a": 7.035, "c": 16.824}, "sites": [["Na", "3a", 0, 0, 0], ["Na", "9e", 0.5, 0, 0], ["U", "9d", 0.5, 0, 0.5], ["Np", "3b", 0, 0, 0.5], ["N", "6c", 0, 0, 0.2288], ["N", "18h", 0.1604, 0.8396, 0.1059]], "relaxed_in": "r²SCAN", "starting_structure": "a calculated one from the Alexandria database"}, "values": {"magnetic_order": "ferromagnetic", "kind_of_order_is_decided_in_this_method": false, "net_moment_μB_per_formula_unit": 5.0, "magnetisation_T": 0.24, "site_moments_μB": {"U": [0.92, 0.11], "Np": 2.57, "N1": -0.05, "N2": [-0.06, -0.09]}, "with_spin_orbit": {"sizes_of_spin_moments_μB": {"U": {"from": 0.13, "to": 0.82}, "Np": 2.39}, "net_spin_moment_μB_per_formula_unit": 4.64}, "without_it_on_the_same_k_points": {"sizes_of_spin_moments_μB": {"U": {"from": 0.11, "to": 0.92}, "Np": 2.57}, "net_spin_moment_μB_per_formula_unit": 5.0}, "list_of_orders_from_another_structure_or_filling": [{"order": "parallel spins", "energy_meV_per_magnetic_atom": 0}, {"order": "spins opposed in none of the U–U pairs at 3.51 Å and half at 5.96 Å", "energy_meV_per_magnetic_atom": 0.7}, {"order": "spins opposed in none of the U–U pairs at 3.51 Å and all at 5.96 Å", "energy_meV_per_magnetic_atom": 1.4}, {"order": "spins opposed in 1/3 of the U–U pairs at 3.51 Å and 1/3 at 5.96 Å", "energy_meV_per_magnetic_atom": 14.9}, {"order": "Np opposed to U", "energy_meV_per_magnetic_atom": 27}]}, "ground_state": {"method": "r²SCAN", "program": "dft", "energy_above_hull_meV_per_atom": 7}, "notes_on_the_results": {"notes": ["Opposed spins lay about as low or lower in the rougher runs, and that order may not have been relaxed in the structure by which parallel spins then gained, so the kind of order isn't decided.", "By their coarse meshes of k-points, the list's energies can be several meV off.", "The runs in the list of orders had another structure, spin state or filling of the orbitals than the ground state, so their energies don't measure the coupling of its spins.", "This is the lowest state found from 13 collinear starts. The list's distances and energies, per magnetic atom, are from rougher runs with fewer k-points, on the structure to which parallel spins first relaxed. With the two compared states relaxed and with the full k-points, the best other state (spins opposed in all of the pairs at 3.51 Å and none at 5.96 Å) lies 5.7 meV per magnetic atom higher. The list leaves out further states, from +17.5 up. The atoms that count as magnetic here are 2/3 of the U and all of the Np.", "Parallel spins gain 21 meV per magnetic atom on leaving the crystal's symmetry, under which the electrons share a degenerate level's orbitals equally. That comes from filling some of those orbitals rather than others, together with the distortion, and mostly from the filling if the atoms hardly move.", "Spin–orbit coupling, which the search of orders leaves out, splits an f shell's levels by itself, so the real crystal may gain nothing by distorting.", "A distortion to a lower symmetry strains the crystal by up to 0.3% and shifts atoms by up to 0.06 Å, which is averaged out in the structure that is given. Before that averaging, 2/3 of U has 6 N (2 at 2.24 and 4 at 2.29 Å) and 1/3 has 6 N (4 at 2.19 and 2 at 2.27 Å).", "Another order, which lay 1.4 meV per magnetic atom above parallel spins in the rougher runs, has no final run on this state's structure. So their lead may be smaller."]}}